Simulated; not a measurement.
{"formula": "MnMoO4", "space_group": "I-4", "property": "magnetic ground state among collinear orders", "method": {"name": "r²SCAN+U+rVV10 (U = 1.7 eV on Mn and 2.7 eV on Mo)", "program": "dft", "known_error": "On oxides and halides with a U in our tests, it told rightly whether a magnet has a net moment or is an antiferromagnet in 158 of 184, missed measured ordered moments by 0.3 μB on average, and gave an order to 10 of 11 that really have none. Its competing phases and elements may have used any of our builds. Put on one zero, their energies agreed within 0.13 meV per atom in nine of ten, but about one magnetic run in fifty ended in another state."}, "notes": ["The moments are spins alone, and a site's is that within a sphere whose radius is about 0.4 of its atom's shortest bond.", "In our tests on oxides of divalent Mn or Ni, the gap in r²SCAN with a U was mostly too narrow, by up to 1.8 eV."], "caution": "Some of these results are doubtful; see the notes after them.", "structure": {"cell": {"a": 6.145, "c": 8.688}, "sites": [["Mn", "2a", 0, 0, 0], ["Mo", "2c", 0, 0.5, 0.25], ["O", "8g", 0.0057, 0.2657, 0.1328]], "relaxed_in": "r²SCAN+U+rVV10 (U = 1.7 eV on Mn and 2.7 eV on Mo)", "starting_structure": "a calculated one from the Alexandria database"}, "values": {"magnetic_order": "antiferromagnetic", "kind_of_order_is_decided_in_this_method": true, "net_moment_μB_per_formula_unit": 0.0, "site_moments_μB": {"Mn": [4.0, -4.0]}, "list_of_orders": [{"order": "the ground state's order (spins opposed in 2/3 of the Mn–Mn pairs at 6.15 Å)", "energy_meV_per_magnetic_atom": -9.6}, {"order": "spins opposed in half of the Mn–Mn pairs at 6.15 Å", "energy_meV_per_magnetic_atom": -7.2}, {"order": "parallel spins", "energy_meV_per_magnetic_atom": 0}]}, "ground_state": {"method": "r²SCAN+U+rVV10", "program": "dft", "energy_above_hull_meV_per_atom": 168}, "notes_on_the_results": {"notes": ["By their coarse meshes of k-points, the list's energies can be several meV off.", "The crystal's structure is within 0.1 Å of space group F-43m.", "The crystal lies 168 meV per atom above another structure of this formula, one from the Materials Project in space group P2/c.", "Another structure of this formula, a measured one (COD 1527061) in space group C2/m, lies 120 meV per atom below the crystal.", "Spins are opposed in 2/3 of the Mn–Mn pairs at 6.14 Å and in none at 8.69 Å. The spins form alternating (110) layers, 4.3 Å apart. With its spins parallel, the net moment is 5.00 μB per formula unit, which counts the spin outside the spheres too.", "This is the lowest state found from four collinear starts. The list's distances and energies, per Mn, are from rougher runs with fewer k-points, on the structure relaxed from parallel spins. With the two compared states relaxed and with the full k-points, this state lies 9.7 meV per Mn below parallel spins."]}}